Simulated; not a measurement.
{"material": "amorphous SiO₂/largely crystalline HfO₂ with an oxide layer of 75% Sc and 25% Mg", "family": "dipole layers between amorphous silica and largely crystalline hafnia", "design": {"dopant": "Mg", "codopant": "Sc", "share": 75}, "added_cations_1e14_per_cm2": {"Mg": 1.81, "Sc": 5.44}, "method": "Learned potentials made this structure. NEP89 quenched the two films, and PET-MAD relaxed them, and then, with every mass set to 25 u, melted the middle of the stack at 5000 K, held it at 3200 K for 4.5 ps, cooled it to 1400 K in 9 ps and then to 100 K, and relaxed it. r²SCAN at 500 eV (PAW, Γ point, dipole correction) then relaxed it for up to 12 steps, towards 0.12 eV/Å. Atoms tagged 0 stayed where the potentials put them, and those tagged 2 moved as one body. The undoped stacks' and crystalline oxides' values were calculated beforehand in the DFT code, with the same PAW files. A threshold shift is the vacuum step of a blank, which is the same stack with a layer of HfO₂, less this stack's.", "check_against_measurements": "This method missed its check: for six elements, differences between mean shifts were 0.32 V off, where 0.25 was allowed and predicting no change gives 0.44. That supports a large change's direction, and not its size. The other quantities are unchecked. Measured with Sc alone, in other stacks: −0.05 V for a whole film of its oxide, with fixed charge taken out (Adachi et al., ECS Transactions 11(4), 157, 2007).", "limits": "There is no silicon channel, gate metal or fixed charge, and the layer was put at the interface by hand. The potentials have no explicit long-range electrostatics. PET-MAD's energies favour large dipoles more than r²SCAN's do, so it probably exaggerates differences between layers. The slab's free faces can set its gap. The melt's height is fixed by an assumed volume for each oxide, which the added thickness mostly repeats.", "note": "This is one small glass. Its step scatters from glass to glass by 0.6 to 1.2 V, depending on the layer, so only the mean of many is a prediction. A state's shares are as the DFT code divides it among the atoms, and another division would give other shares.", "zero_of_the_shifts": "The blank only adds HfO₂ to HfO₂, which should shift nothing, yet its vacuum step lies 0.26 ± 0.05 V from that of the stack with no layer, for an unknown cause. So the zero of these shifts is unsure by about that much, and those from the blank were mostly more negative than the measured ones. This layer's mean shift is negative from the blank and positive from the stack with no layer, so the calculation doesn't show which way it moves a threshold.", "threshold_shift_of_all_cells_V": {"mean": -0.183, "standard_error": 0.07, "cells": 128, "mean_from_the_stack_with_no_layer": 0.082}, "r2SCAN": {"vacuum_step_hafnia_less_silica_eV": -0.588, "slab_gap_eV": 4.432, "highest_filled_state_shares": {"O": 0.95, "Si": 0.0, "Hf": 0.05, "Sc": 0.0, "Mg": 0.0}, "lowest_empty_state_shares": {"O": 0.44, "Si": 0.01, "Hf": 0.37, "Sc": 0.17, "Mg": 0.01}, "threshold_shift_V": -0.702, "largest_force_left_eV_per_angstrom": 0.057, "dopants": {"Mg": {"effective_coordination_number": 4.54, "oxygen_bond_angstrom": 2.023, "share_of_its_oxygens_on_Si": 0.44, "share_of_its_oxygens_on_Hf": 0.56}, "Sc": {"effective_coordination_number": 5.32, "oxygen_bond_angstrom": 2.09, "share_of_its_oxygens_on_Si": 0.27, "share_of_its_oxygens_on_Hf": 0.73}}, "Si_O_Si_bridges": 42, "oxygens_on_one_Si": 12, "O_O_bonds": 0}, "structure_from_the_learned_potentials": {"cell_angstrom": [10.5, 10.5, 28.0], "elements": "O Si O Si O O O Si Si Si Si O O O O O O O Si O O O O O O O O Si Si O O O Si Si Si Si O O O O O Si O Si Si O O Si O O O Si Si Si O O Si O O O O O O O O O O Si Si O O Si O O O Hf Hf O O O O Hf Hf O O Hf O O O Hf Hf O Hf O O O O O O Hf Hf Hf O Hf Hf O O O O O O O O O Hf Hf Hf O O O O Hf Hf O O O Hf O O Hf O Hf Hf O Hf O O O O Hf O O O O Sc O Sc Sc O Sc Mg Sc O O Sc O O O O O O Mg O", "tags": "0001110010001000011100110010001011000011000011100001111111001111101111101221112211222212211111211122221112111111111222212222221111212121221222221111111111111111111", "positions_angstrom": [[5.39, 8.342, 5.716], [2.246, 3.444, 5.799], [2.34, 6.485, 7.784], [2.033, 7.877, 11.811], [9.097, 5.223, 10.614], [5.598, 9.499, 12.941], [1.194, 2.421, 5.082], [0.856, 8.887, 6.298], [7.837, 4.453, 9.953], [4.861, 2.137, 6.414], [2.404, 6.354, 6.154], [0.125, 1.775, 7.407], [9.617, 9.686, 10.347], [1.341, 10.381, 5.86], [5.27, 7.155, 8.031], [6.27, 3.005, 6.426], [5.158, 4.375, 8.274], [3.462, 3.804, 10.007], [8.597, 0.061, 14.354], [5.312, 6.904, 12.261], [3.773, 2.955, 5.507], [7.704, 4.504, 8.31], [9.926, 6.272, 14.105], [5.147, 4.362, 12.994], [3.962, 6.274, 5.786], [1.108, 8.76, 7.895], [2.29, 7.881, 10.175], [6.443, 4.4, 7.279], [5.823, 9.786, 6.329], [7.312, 9.922, 5.74], [7.319, 0.35, 10.128], [1.628, 7.661, 5.559], [6.079, 5.498, 12.317], [7.031, 1.802, 10.728], [0.986, 2.712, 8.387], [5.941, 8.342, 8.887], [6.418, 5.698, 6.287], [5.719, 9.681, 7.958], [0.626, 8.616, 12.18], [2.018, 6.483, 12.642], [4.353, 1.982, 7.965], [0.433, 1.247, 5.903], [5.031, 0.62, 5.856], [8.786, 10.09, 6.293], [10.127, 9.869, 11.883], [5.212, 8.584, 10.318], [3.34, 8.701, 12.268], [1.553, 7.498, 8.797], [9.752, 8.802, 6.03], [9.444, 0.815, 5.441], [1.853, 4.984, 5.464], [2.204, 3.19, 10.821], [0.114, 5.097, 10.085], [4.924, 8.452, 11.93], [8.812, 9.898, 12.869], [2.822, 2.504, 12.151], [8.441, 5.612, 14.442], [5.496, 2.326, 10.263], [0.121, 3.906, 9.034], [8.699, 10.322, 7.908], [7.55, 8.353, 9.202], [6.554, 5.008, 10.801], [7.435, 5.698, 13.194], [0.372, 6.534, 9.408], [1.622, 2.078, 9.75], [2.088, 3.343, 7.398], [1.174, 4.423, 11.162], [8.32, 9.797, 9.388], [4.598, 3.111, 9.105], [8.089, 2.86, 10.162], [6.892, 1.99, 12.308], [5.295, 6.881, 6.429], [6.619, 9.198, 17.359], [7.83, 0.541, 22.914], [7.502, 9.291, 21.101], [4.451, 6.025, 18.852], [4.976, 9.432, 18.592], [0.821, 7.51, 19.3], [10.271, 0.546, 22.863], [4.973, 9.297, 20.904], [3.682, 0.589, 18.469], [1.511, 1.602, 13.594], [1.14, 4.041, 21.39], [2.579, 4.04, 22.916], [5.02, 7.545, 22.863], [8.976, 5.791, 22.49], [6.255, 3.872, 19.254], [7.83, 4.041, 22.918], [2.253, 2.291, 21.102], [10.245, 2.109, 18.81], [9.959, 7.741, 15.678], [3.026, 0.6, 14.458], [7.144, 4.068, 17.479], [3.683, 3.99, 18.833], [2.58, 0.54, 22.916], [8.836, 2.762, 17.428], [2.957, 4.865, 15.422], [0.979, 0.576, 19.343], [7.502, 2.292, 21.102], [3.724, 5.79, 22.491], [3.725, 9.289, 22.489], [6.39, 4.042, 21.391], [9.475, 7.815, 17.628], [10.382, 5.818, 18.598], [0.075, 9.345, 18.734], [2.252, 9.291, 21.101], [6.211, 2.156, 17.302], [6.163, 7.538, 19.306], [0.376, 4.974, 16.706], [1.09, 2.354, 17.374], [9.079, 1.62, 14.365], [2.609, 5.998, 17.84], [3.731, 7.928, 18.639], [6.215, 0.563, 19.261], [2.277, 4.102, 17.314], [1.139, 0.541, 21.39], [8.976, 2.291, 22.491], [10.271, 4.046, 22.86], [10.225, 2.298, 20.906], [8.443, 5.496, 18.29], [7.831, 7.541, 22.915], [1.14, 7.541, 21.388], [8.975, 9.291, 22.49], [2.58, 7.539, 22.914], [10.224, 9.3, 20.904], [10.223, 5.8, 20.904], [2.517, 0.612, 16.548], [0.821, 1.13, 15.378], [9.148, 0.3, 18.41], [1.434, 5.592, 14.304], [2.252, 5.79, 21.101], [4.795, 2.258, 18.743], [6.389, 7.541, 21.39], [3.575, 2.547, 16.629], [6.389, 0.54, 21.389], [6.365, 3.986, 15.57], [7.502, 5.79, 21.104], [10.271, 7.546, 22.86], [0.714, 4.06, 19.224], [3.725, 2.29, 22.492], [4.975, 2.297, 20.907], [5.02, 4.045, 22.862], [5.021, 0.542, 22.862], [4.973, 5.8, 20.906], [4.542, 3.649, 15.066], [9.364, 9.548, 15.34], [7.305, 7.242, 17.664], [10.191, 2.897, 15.706], [1.398, 7.306, 15.458], [7.197, 2.519, 14.283], [2.575, 7.873, 17.019], [4.994, 10.435, 14.582], [4.046, 9.657, 16.363], [8.691, 4.071, 14.83], [7.401, 0.538, 17.485], [5.158, 1.965, 14.175], [0.466, 0.709, 12.186], [8.094, 6.679, 15.652], [0.963, 3.531, 14.153], [7.111, 0.371, 15.033], [1.352, 9.477, 17.205], [4.862, 2.552, 12.279], [5.826, 5.806, 17.403]]}, "structure_after_r2SCAN": {"cell_angstrom": [10.5, 10.5, 28.0], "elements": "O Si O Si O O O Si Si Si Si O O O O O O O Si O O O O O O O O Si Si O O O Si Si Si Si O O O O O Si O Si Si O O Si O O O Si Si Si O O Si O O O O O O O O O O Si Si O O Si O O O Hf Hf O O O O Hf Hf O O Hf O O O Hf Hf O Hf O O O O O O Hf Hf Hf O Hf Hf O O O O O O O O O Hf Hf Hf O O O O Hf Hf O O O Hf O O Hf O Hf Hf O Hf O O O O Hf O O O O Sc O Sc Sc O Sc Mg Sc O O Sc O O O O O O Mg O", "tags": "0001110010001000011100110010001011000011000011100001111111001111101111101221112211222212211111211122221112111111111222212222221111212121221222221111111111111111111", "positions_angstrom": [[5.39, 8.342, 5.716], [2.246, 3.444, 5.799], [2.34, 6.485, 7.784], [2.099, 7.805, 11.776], [9.114, 5.187, 10.622], [5.685, 9.415, 12.896], [1.194, 2.421, 5.082], [0.856, 8.887, 6.298], [7.872, 4.414, 9.935], [4.861, 2.137, 6.414], [2.404, 6.354, 6.154], [0.125, 1.775, 7.407], [9.684, 9.545, 10.253], [1.341, 10.381, 5.86], [5.27, 7.155, 8.031], [6.27, 3.005, 6.426], [5.158, 4.375, 8.274], [3.482, 3.787, 9.996], [8.677, -0.03, 14.208], [5.325, 6.832, 12.196], [3.773, 2.955, 5.507], [7.704, 4.504, 8.31], [10.001, 6.142, 13.9], [5.149, 4.279, 12.887], [3.962, 6.274, 5.786], [1.108, 8.76, 7.895], [2.338, 7.886, 10.141], [6.443, 4.4, 7.279], [5.823, 9.786, 6.329], [7.312, 9.922, 5.74], [7.377, 0.288, 10.117], [1.628, 7.661, 5.559], [6.083, 5.42, 12.236], [7.085, 1.758, 10.66], [0.986, 2.712, 8.387], [5.941, 8.342, 8.887], [6.418, 5.698, 6.287], [5.719, 9.681, 7.958], [0.66, 8.48, 12.145], [2.126, 6.387, 12.546], [4.353, 1.982, 7.965], [0.433, 1.247, 5.903], [5.031, 0.62, 5.856], [8.786, 10.09, 6.293], [10.19, 9.739, 11.788], [5.223, 8.575, 10.308], [3.381, 8.653, 12.264], [1.553, 7.498, 8.797], [9.752, 8.802, 6.03], [9.444, 0.815, 5.441], [1.853, 4.984, 5.464], [2.237, 3.143, 10.803], [0.14, 5.073, 10.11], [4.959, 8.39, 11.913], [8.849, 9.793, 12.728], [2.896, 2.399, 12.075], [8.518, 5.497, 14.26], [5.548, 2.286, 10.204], [0.121, 3.906, 9.034], [8.699, 10.322, 7.908], [7.554, 8.311, 9.16], [6.552, 4.941, 10.723], [7.468, 5.602, 13.058], [0.403, 6.517, 9.445], [1.639, 2.056, 9.722], [2.088, 3.343, 7.398], [1.188, 4.354, 11.173], [8.354, 9.731, 9.364], [4.621, 3.103, 9.1], [8.142, 2.818, 10.097], [6.946, 1.929, 12.232], [5.295, 6.881, 6.429], [6.713, 9.093, 17.139], [7.907, 0.431, 22.688], [7.578, 9.181, 20.875], [4.532, 5.916, 18.648], [5.046, 9.328, 18.358], [0.9, 7.404, 19.074], [10.347, 0.436, 22.637], [5.05, 9.188, 20.678], [3.741, 0.498, 18.32], [1.602, 1.438, 13.483], [1.216, 3.931, 21.164], [2.656, 3.93, 22.69], [5.097, 7.436, 22.637], [9.052, 5.681, 22.264], [6.351, 3.758, 19.038], [7.906, 3.931, 22.692], [2.329, 2.181, 20.876], [10.32, 1.986, 18.605], [10.022, 7.637, 15.468], [3.122, 0.485, 14.367], [7.24, 3.974, 17.28], [3.774, 3.887, 18.654], [2.657, 0.43, 22.69], [8.912, 2.639, 17.222], [3.038, 4.764, 15.276], [1.052, 0.462, 19.115], [7.579, 2.182, 20.876], [3.801, 5.68, 22.265], [3.802, 9.18, 22.263], [6.466, 3.933, 21.165], [9.548, 7.707, 17.417], [10.47, 5.714, 18.385], [0.136, 9.233, 18.525], [2.329, 9.181, 20.875], [6.288, 2.063, 17.058], [6.246, 7.429, 19.083], [0.462, 4.826, 16.47], [1.178, 2.232, 17.183], [9.166, 1.521, 14.18], [2.661, 5.883, 17.675], [3.816, 7.814, 18.446], [6.291, 0.462, 19.028], [2.356, 3.982, 17.157], [1.215, 0.431, 21.164], [9.052, 2.182, 22.265], [10.347, 3.936, 22.634], [10.301, 2.188, 20.68], [8.538, 5.392, 18.065], [7.907, 7.431, 22.689], [1.216, 7.431, 21.162], [9.052, 9.181, 22.264], [2.656, 7.43, 22.688], [10.3, 9.19, 20.678], [10.3, 5.69, 20.678], [2.57, 0.509, 16.424], [0.869, 0.972, 15.23], [9.225, 0.191, 18.206], [1.501, 5.447, 14.184], [2.329, 5.68, 20.875], [4.883, 2.154, 18.524], [6.466, 7.431, 21.164], [3.66, 2.441, 16.48], [6.466, 0.431, 21.163], [6.472, 3.94, 15.374], [7.579, 5.68, 20.878], [10.348, 7.436, 22.634], [0.799, 3.95, 18.997], [3.802, 2.18, 22.266], [5.051, 2.187, 20.681], [5.096, 3.935, 22.636], [5.097, 0.433, 22.636], [5.05, 5.69, 20.68], [4.63, 3.568, 14.945], [9.455, 9.459, 15.182], [7.371, 7.145, 17.439], [10.276, 2.785, 15.533], [1.451, 7.177, 15.308], [7.289, 2.422, 14.185], [2.614, 7.739, 16.871], [5.094, 10.354, 14.531], [4.158, 9.574, 16.269], [8.792, 3.961, 14.643], [7.487, 0.445, 17.282], [5.241, 1.873, 14.092], [0.556, 0.564, 12.057], [8.178, 6.57, 15.459], [1.077, 3.37, 14.017], [7.212, 0.284, 14.91], [1.438, 9.355, 17.017], [4.919, 2.444, 12.219], [5.897, 5.697, 17.196]]}, "run_times": ["melt and quench of 2 cells with the learned potential PET-MAD, 64 runs (163 atoms): 2,967 to 6,470 s each on 4 vCPUs (AMD EPYC, Intel Xeon).", "r²SCAN relaxation, 128 runs (163 atoms): 99 to 826 s each on 16 vCPUs (AMD EPYC, Intel Xeon).", "HSE06 single point, 4 runs (163 atoms): 669 to 952 s each on 16 vCPUs (Intel Xeon)."]}